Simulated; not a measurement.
{"formula": "Tl2AgHg2Br8", "space_group": "C2/m", "property": "orbital make-up of the electronic states", "method": {"name": "r²SCAN+rVV10, with Löwdin's projections of the states", "program": "our DFT code", "known_error": "In our tests on 61 crystals, our DFT code and VASP agreed within 0.05 eV on a centre and 1 point on a share nine times in ten, but another choice of orbitals often changes a share by 10 to 60% of itself, and typically moves a centre by 0.1 eV, or by 0.3 for an early metal's d and 0.7 for a metal's p."}, "notes": ["Our DFT code projects the states on free atoms' orbitals, made orthogonal by Löwdin's method, and our own script averages over energy, so counts and shares are approximate.", "A shell's centre is the mean energy of the middle 80% of its filled states, over all its element's atoms, and its marks are the means around their 10% and 90% points. Its count includes its share of the bonds, so a formally empty shell has one too.", "Energies are from the Fermi level, and states are counted down to −12 eV, or −17 for Tl 6s, Tl 6p, Hg 5d and Br 4p. A shell may have gaps between its marks, so its centre is a mean and needn't be a level. Weight in a distant band can pull a mark far out, and the centre too.", "Densities of states are of both spins, and are converged to about 5%, except beside narrow peaks and in dips. Those at the Fermi level are averaged over about 0.1 eV, so beside a steep edge they take in its tail.", "The rest of the states lies in shells that aren't named, such as most elements' outer s, or in no orbital, as between the atoms. Most metals' empty p shells aren't projected on, so their neighbours' counts and shares take in part of that weight.", "These states are calculated without spin–orbit coupling, which would split Br 4p, Hg 5d and Tl 6p."], "caution": "The crystal's structure or ground state is in some doubt; see the notes after the results.", "structure": {"cell": {"a": 11.828, "b": 7.01, "c": 9.848, "beta": 106.35}, "sites": [["Tl", "4i", 0.4014, 0, 0.1674], ["Ag", "2a", 0, 0, 0], ["Hg", "4i", 0.1385, 0, 0.3976], ["Br", "4i", 0.0784, 0, 0.7024], ["Br", "4i", 0.3535, 0, 0.5055], ["Br", "8j", 0.1484, 0.2555, 0.1315]], "relaxed_in": "r²SCAN+rVV10", "starting_structure": "a calculated one, made by putting other elements into a structure from the Materials Project or the Crystallography Open Database and relaxing it with the learned potential PET-OMat"}, "values": {"filled_shells": {"Tl 6s": {"electrons_per_atom": 2.0, "centre_eV": -4.0, "lower_mark_eV": -5.3, "upper_mark_eV": -1.1}, "Tl 6p": {"electrons_per_atom": 0.8, "centre_eV": null, "lower_mark_eV": null, "upper_mark_eV": -1.7}, "Ag 4d": {"electrons_per_atom": 9.6, "centre_eV": -3.77, "lower_mark_eV": -4.9, "upper_mark_eV": -1.9}, "Hg 5d": {"electrons_per_atom": 9.9, "centre_eV": -6.8, "lower_mark_eV": -7.5, "upper_mark_eV": -5.8}, "Br 4p": {"electrons_per_atom": 5.4, "centre_eV": -2.53, "lower_mark_eV": -4.8, "upper_mark_eV": -1.2}}, "states_at_the_fermi_level_per_eV_per_atom": 0.14, "mean_states_per_eV_per_atom_in_ranges_from_the_fermi_level": {"−1.5 to 0 eV": 0.51, "−0.3 to 0 eV": 0.19, "0 to 0.3 eV": 0.16, "0 to 1.5 eV": 0.051}, "shares_at_the_fermi_level_percent": {"Br 4p": 71, "Ag 4d": 25, "the rest": 3}, "states_at_the_fermi_level_per_eV_per_atom_of_its_element": {"Tl 6s": 0.001, "Tl 6p": 0.004, "Ag 4d": 0.46, "Hg 5d": 0.001, "Br 4p": 0.16}}, "ground_state": {"method": "r²SCAN+rVV10", "program": "our DFT code", "energy_above_hull_meV_per_atom": 10, "magnetic_order": "none"}, "notes_on_the_results": {"notes": ["Part of Tl 6p lies far down, among the s bands, which pull its lower mark down to −15.0 eV, and can pull its centre too, which comes out at −5.23 eV, so neither is given as a value.", "Within 1.5 eV of the Fermi level the density of states, per eV and atom and averaged over about 0.1 eV, is highest (1.47) at the lower end of that range. Within 1.5 eV of the Fermi level it is lowest (0.000) at +1.10 eV.", "The remaining notes are on the crystal's structure and ground state.", "The crystal's strongest bonds, judged by their lengths, formed layers before its relaxation, and now form a three-dimensional network.", "The ground state's Fermi level lies about 0.4 eV above a gap of about 0.6 eV, with 1 electron between them for every 13 atoms, and about 0.4 eV below a gap of about 1.3 eV, with 1 hole between them for every 13 atoms."]}, "run_times": {"this_property": ["Our DFT code, r²SCAN+rVV10 single point with density of states (13 atoms, 144 k-points, 847-point k-mesh for the density of states): 82 s on 16 vCPUs (Intel Xeon)."]}}